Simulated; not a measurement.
{"formula": "ScMg4Ga5", "space_group": "P4/mmm", "property": "plasma frequency and Fermi velocity", "method": {"name": "r²SCAN", "program": "The DFT code and BoltzTraP2 26.3.1", "known_error": "In our tests on 28 metals, its plasma frequencies missed the measured ones by 13% in the median and were mostly too high, most of all in the magnets Fe and FeSn, at 1.7 and 2.6 times the measured."}, "notes": ["BoltzTraP2 interpolated the bands from 735 irreducible k-points. The sums over the Fermi surface are at 300 K, without spin–orbit coupling. The plasma frequency is Drude's, unscreened. All electrons are taken to have one mean free path λ, which isn't calculated. Correlations that make electrons heavier are left out."], "caution": "The crystal's structure or ground state is in some doubt; see the notes after the results.", "values": {"plasma_frequency_eV": 6.86, "rms_fermi_velocity_1e5_m_per_s": 9.39, "resistivity_times_mean_free_path_1e-16_ohm_m2": 10.5, "lowest_plasma_frequency_eV": 5.89, "highest_plasma_frequency_eV": 7.3, "resistivity_times_mean_free_path_along_best_axis_1e-16_ohm_m2": 9.68, "resistivity_times_mean_free_path_along_worst_axis_1e-16_ohm_m2": 12.6}, "structure": {"cell": {"a": 3.36, "c": 16.424}, "sites": [["Sc", "1a", 0, 0, 0], ["Mg", "2g", 0, 0, 0.2024], ["Mg", "2g", 0, 0, 0.4], ["Ga", "1d", 0.5, 0.5, 0.5], ["Ga", "2h", 0.5, 0.5, 0.1029], ["Ga", "2h", 0.5, 0.5, 0.3001]], "relaxed_in": "r²SCAN", "starting_structure": "a calculated one from the Alexandria database"}, "ground_state": {"method": "r²SCAN", "program": "dft", "energy_above_hull_meV_per_atom": 87, "magnetic_order": "none"}, "notes_on_the_results": {"notes": ["The plasma frequency is 7.30 eV in the ab plane and 5.89 along c, with a root mean square of 6.86. On their own k-mesh, these sums have 0.38 states per eV and atom at the Fermi level.", "The resistivity times λ is 9.68 × 10⁻¹⁶ Ω m² in the ab plane and 12.6 along c, with a harmonic mean of 10.5.", "The remaining notes are on the crystal's structure and ground state.", "Started from a learned potential's guess instead, DFT relaxes the crystal into another form, with space group P4/mmm and 18.50 Å³ per atom, which is 4 meV per atom lower."]}, "run_times": {"this_property": ["r²SCAN single point with band energies (10 atoms, 256 k-points, bands at 56 k-points): 13 s on 4 vCPUs (AMD EPYC).", "r²SCAN single point with band energies, 6 runs (10 atoms, 256 k-points): from 7 s (bands at 128 k-points) to 18 s (bands at 735 k-points) on 16 vCPUs (AMD EPYC), summing to 72 s.", "BoltzTraP2, band interpolation and Boltzmann transport, 4 runs (10 atoms, 12 bands): from 16 s (56 irreducible k-points) to 26 s (735 irreducible k-points) on 4 vCPUs (AMD EPYC), summing to 80 s.", "Together these used 25 vCPU-minutes."]}}